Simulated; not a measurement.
{"formula": "Ho3CrB7", "space_group": "Cmcm", "property": "plasma frequency and Fermi velocity", "method": {"name": "r²SCAN", "program": "Our DFT code and BoltzTraP2 26.3.1", "known_error": "In our tests on 28 metals, its plasma frequencies missed the measured ones by 13% in the median and were mostly too high, most of all in the magnets Fe and FeSn, at 1.7 and 2.6 times the measured."}, "notes": ["BoltzTraP2 interpolated the bands from 1332 irreducible k-points. The sums over the Fermi surface are at 300 K, without spin–orbit coupling. The plasma frequency is Drude's, unscreened. All electrons are taken to have one mean free path λ, which isn't calculated. Correlations that make electrons heavier are left out.", "These are the figures of the magnetic order that is given, and can change much with that order.", "The remaining notes are on the crystal's structure and ground state.", "Ho is calculated as trivalent, with its 4f electrons held in the core, so their moment and levels are left out. Its PAW file is pslibrary's, regenerated with an added f projector that was set by agreement with VASP.", "r²SCAN can give a metal moments that are too large, or that the real one lacks, and can choose the wrong order."], "structure": {"cell": {"a": 3.434, "b": 15.709, "c": 9.306}, "sites": [["Ho", "4c", 0, 0.2425, 0.25], ["Ho", "8f", 0, 0.1056, 0.5599], ["Cr", "4c", 0, 0.0532, 0.25], ["B", "4c", 0, 0.4581, 0.25], ["B", "8f", 0, 0.2731, 0.5329], ["B", "8f", 0, 0.3691, 0.651], ["B", "8f", 0, 0.4792, 0.5961]], "relaxed_in": "r²SCAN", "starting_structure": "a measured one from the Crystallography Open Database"}, "values": {"plasma_frequency_eV": 1.99, "rms_fermi_velocity_1e5_m_per_s": 3.26, "resistivity_times_mean_free_path_1e-16_ohm_m2": 43.5, "lowest_plasma_frequency_eV": 0.79, "highest_plasma_frequency_eV": 3.1, "resistivity_times_mean_free_path_along_best_axis_1e-16_ohm_m2": 19.3, "resistivity_times_mean_free_path_along_worst_axis_1e-16_ohm_m2": 207}, "ground_state": {"method": "r²SCAN", "program": "our DFT code", "energy_above_hull_meV_per_atom": 0, "magnetic_order_without_4f_moments": "antiferromagnetic"}, "notes_on_the_results": {"notes": ["The plasma frequency is 3.10 eV along a, 1.31 along c and 0.79 along b, with a root mean square of 1.99. On their own k-mesh, these sums have 0.16 states per eV and atom at the Fermi level.", "The resistivity times λ is 19.3 × 10⁻¹⁶ Ω m² along a, 81.2 along c and 207 along b, with a harmonic mean of 43.5."]}, "run_times": {"this_property": ["Our DFT code, r²SCAN single point with band energies, 13 runs (44 atoms, 216 k-points, spin-polarised): from 88 s (bands at 46 k-points) to 4.4 min (bands at 320 k-points) on 16 vCPUs (AMD EPYC), summing to 32 min.", "BoltzTraP2, band interpolation and Boltzmann transport, 5 runs (44 atoms, 20 bands): from 3 s (46 irreducible k-points) to 13 s (1,332 irreducible k-points) on 4 vCPUs (Intel Xeon), summing to 27 s.", "Together these used 8.6 vCPU-hours."]}}